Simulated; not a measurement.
{"formula": "MgNiSiO4", "space_group": "Pnma", "property": "infrared spectrum", "method": {"name": "r²SCAN+U (U = 2.4 eV on Ni), from the harmonic vibrations at Γ and the Born charges, with those charges from Berry phases, and with the electronic permittivity in HSE06", "program": "dft", "known_error": "In our tests of r²SCAN on 200 measured infrared and Raman lines of 41 crystals, half of the frequencies were within 1.6% and nine in ten within 7%, soft ones worst, but no intensity was compared with a measurement; none of those tests was on a magnet."}, "notes": ["In our tests HSE06's electronic permittivity was 5% below the measured one in MnO, and 7 to 25% below PBEsol+U's in four oxides.", "By symmetry, the optical modes are 11Ag + 7B1g + 11B2g + 7B3g, seen in Raman spectra alone; 13B1u + 9B2u + 13B3u, seen in infrared spectra alone; and 10Au, seen in neither.", "Only a few kinds of bond are examined in naming a mode's motion, so it may also stretch others.", "The magnetic order has less symmetry than the atoms, and the modes are averaged over its domains, so any splitting that it causes is left out.", "The lines are at their harmonic, transverse frequencies. Stability away from Γ wasn't calculated. Intensities are areas, averaged over directions and for a mole of the formula as it's written. A relative one has the largest as 100, and is null where symmetry forbids the line. Brackets give the direction of the field that is absorbed. Only the main shares of the kinetic energy are given.", "The remaining notes are on the crystal's structure and ground state.", "In our tests on oxides of divalent Mn or Ni, the gap in r²SCAN with a U was mostly too narrow, by up to 1.8 eV.", "r²SCAN+U can choose the wrong magnetic order, or give one to a crystal that really has none."], "caution": "Some of these results are doubtful; see the notes after them.", "structure": {"cell": {"a": 10.207, "b": 5.944, "c": 4.739}, "sites": [["Mg", "4c", 0.2246, 0.25, 0.4883], ["Ni", "4a", 0, 0, 0], ["Si", "4c", 0.407, 0.25, 0.9243], ["O", "4c", 0.0551, 0.25, 0.7188], ["O", "4c", 0.4065, 0.25, 0.266], ["O", "8d", 0.1627, 0.5319, 0.2754]], "relaxed_in": "r²SCAN+U (U = 2.4 eV on Ni)", "starting_structure": "a calculated one from the Open Quantum Materials Database"}, "values": {"infrared_active_lines": 35, "strongest_line_cm-1": 880, "its_intensity_km_per_mol": 644, "total_intensity_km_per_mol": 4096, "highest_polar_longitudinal_frequency_cm-1": 1061, "lines": [{"frequency_cm-1": 91, "symmetry": "Au", "relative_intensity": null, "raman_active": false, "kinetic_energy": "Ni 48%, O 31%, Si 15%"}, {"frequency_cm-1": 122, "symmetry": "B3u (∥ a)", "relative_intensity": 0, "raman_active": false, "kinetic_energy": "Ni 55%, O 29%, Si 16%"}, {"frequency_cm-1": 164, "symmetry": "Au", "relative_intensity": null, "raman_active": false, "kinetic_energy": "Ni 74%, O 20%"}, {"frequency_cm-1": 164, "symmetry": "B1u (∥ c)", "relative_intensity": 0, "raman_active": false, "kinetic_energy": "Ni 75%, O 20%"}, {"frequency_cm-1": 167, "symmetry": "B2u (∥ b)", "relative_intensity": 0, "raman_active": false, "kinetic_energy": "Ni 79%"}, {"frequency_cm-1": 172, "symmetry": "B3g", "relative_intensity": null, "raman_active": true, "kinetic_energy": "O 45%, Mg 42%"}, {"frequency_cm-1": 183, "symmetry": "Ag", "relative_intensity": null, "raman_active": true, "kinetic_energy": "Mg 45%, O 40%"}, {"frequency_cm-1": 192, "symmetry": "B1g", "relative_intensity": null, "raman_active": true, "kinetic_energy": "O 53%, Mg 28%, Si 19%", "motion": "stretches Mg–O"}, {"frequency_cm-1": 193, "symmetry": "Au", "relative_intensity": null, "raman_active": false, "kinetic_energy": "Ni 78%"}, {"frequency_cm-1": 200, "symmetry": "B2u (∥ b)", "relative_intensity": 0, "raman_active": false, "kinetic_energy": "Ni 91%"}, {"frequency_cm-1": 226, "symmetry": "B2g", "relative_intensity": null, "raman_active": true, "kinetic_energy": "O 42%, Si 34%, Mg 24%", "motion": "shifts SiO₄ groups"}, {"frequency_cm-1": 226, "symmetry": "Ag", "relative_intensity": null, "raman_active": true, "kinetic_energy": "O 44%, Si 37%, Mg 19%", "motion": "shifts SiO₄ groups"}, {"frequency_cm-1": 232, "symmetry": "B3u (∥ a)", "relative_intensity": 3, "raman_active": false, "kinetic_energy": "Ni 74%"}, {"frequency_cm-1": 236, "symmetry": "B1u (∥ c)", "relative_intensity": 0, "raman_active": false, "kinetic_energy": "Ni 68%, Mg 18%"}, {"frequency_cm-1": 245, "symmetry": "Au", "relative_intensity": null, "raman_active": false, "kinetic_energy": "Ni 49%, Mg 26%, O 23%"}, {"frequency_cm-1": 248, "symmetry": "B3g", "relative_intensity": null, "raman_active": true, "kinetic_energy": "O 82%", "motion": "turns SiO₄ groups"}, {"frequency_cm-1": 248, "symmetry": "B2u (∥ b)", "relative_intensity": 2, "raman_active": false, "kinetic_energy": "Ni 51%, Mg 38%"}, {"frequency_cm-1": 249, "symmetry": "B1u (∥ c)", "relative_intensity": 0, "raman_active": false, "kinetic_energy": "Ni 32%, Mg 31%, Si 20%"}, {"frequency_cm-1": 256, "symmetry": "B2g", "relative_intensity": null, "raman_active": true, "kinetic_energy": "O 42%, Mg 37%, Si 21%"}, {"frequency_cm-1": 273, "symmetry": "B3u (∥ a)", "relative_intensity": 0, "raman_active": false, "kinetic_energy": "Mg 64%, Ni 15%"}, {"frequency_cm-1": 288, "symmetry": "B1g", "relative_intensity": null, "raman_active": true, "kinetic_energy": "O 80%, Si 16%", "motion": "turns SiO₄ groups"}, {"frequency_cm-1": 290, "symmetry": "B1u (∥ c)", "relative_intensity": 0, "raman_active": false, "kinetic_energy": "Mg 52%, O 19%, Ni 15%"}, {"frequency_cm-1": 290, "symmetry": "B3u (∥ a)", "relative_intensity": 2, "raman_active": false, "kinetic_energy": "Ni 60%, Mg 21%, O 17%"}, {"frequency_cm-1": 308, "symmetry": "B2u (∥ b)", "relative_intensity": 11, "raman_active": false, "kinetic_energy": "O 76%, Mg 16%", "motion": "turns SiO₄ groups"}, {"frequency_cm-1": 321, "symmetry": "B2g", "relative_intensity": null, "raman_active": true, "kinetic_energy": "O 53%, Mg 30%, Si 17%", "motion": "stretches Mg–O"}, {"frequency_cm-1": 322, "symmetry": "Ag", "relative_intensity": null, "raman_active": true, "kinetic_energy": "O 43%, Mg 41%, Si 16%"}, {"frequency_cm-1": 326, "symmetry": "Ag", "relative_intensity": null, "raman_active": true, "kinetic_energy": "O 62%, Mg 34%", "motion": "stretches Mg–O"}, {"frequency_cm-1": 329, "symmetry": "Au", "relative_intensity": null, "raman_active": false, "kinetic_energy": "O 73%", "motion": "turns SiO₄ groups"}, {"frequency_cm-1": 331, "symmetry": "B1g", "relative_intensity": null, "raman_active": true, "kinetic_energy": "O 60%, Mg 27%"}, {"frequency_cm-1": 333, "symmetry": "B3g", "relative_intensity": null, "raman_active": true, "kinetic_energy": "Mg 40%, O 35%, Si 25%", "motion": "stretches Mg–O"}, {"frequency_cm-1": 346, "symmetry": "B2u (∥ b)", "relative_intensity": 37, "raman_active": false, "kinetic_energy": "O 39%, Ni 31%, Mg 15%", "motion": "stretches Ni–O"}, {"frequency_cm-1": 350, "symmetry": "Ag", "relative_intensity": null, "raman_active": true, "kinetic_energy": "O 53%, Mg 44%", "motion": "stretches Mg–O"}, {"frequency_cm-1": 351, "symmetry": "Au", "relative_intensity": null, "raman_active": false, "kinetic_energy": "O 62%, Ni 26%", "motion": "stretches Ni–O"}, {"frequency_cm-1": 353, "symmetry": "B1u (∥ c)", "relative_intensity": 64, "raman_active": false, "kinetic_energy": "O 37%, Mg 37%, Ni 16%", "motion": "stretches Mg–O and Ni–O"}, {"frequency_cm-1": 359, "symmetry": "B2g", "relative_intensity": null, "raman_active": true, "kinetic_energy": "O 99%", "motion": "turns SiO₄ groups"}, {"frequency_cm-1": 364, "symmetry": "B3u (∥ a)", "relative_intensity": 49, "raman_active": false, "kinetic_energy": "Mg 57%, O 34%", "motion": "stretches Mg–O"}, {"frequency_cm-1": 366, "symmetry": "B3g", "relative_intensity": null, "raman_active": true, "kinetic_energy": "O 98%", "motion": "turns SiO₄ groups"}, {"frequency_cm-1": 367, "symmetry": "B3u (∥ a)", "relative_intensity": 14, "raman_active": false, "kinetic_energy": "Ni 43%, O 42%", "motion": "stretches Ni–O and Mg–O"}, {"frequency_cm-1": 374, "symmetry": "B1u (∥ c)", "relative_intensity": 10, "raman_active": false, "kinetic_energy": "O 49%, Ni 41%", "motion": "stretches Ni–O"}, {"frequency_cm-1": 378, "symmetry": "B1g", "relative_intensity": null, "raman_active": true, "kinetic_energy": "O 69%, Mg 31%"}, {"frequency_cm-1": 383, "symmetry": "B2g", "relative_intensity": null, "raman_active": true, "kinetic_energy": "Mg 71%, O 17%", "motion": "stretches Mg–O"}, {"frequency_cm-1": 388, "symmetry": "Au", "relative_intensity": null, "raman_active": false, "kinetic_energy": "O 62%, Mg 33%", "motion": "stretches Mg–O"}, {"frequency_cm-1": 392, "symmetry": "B1u (∥ c)", "relative_intensity": 2, "raman_active": false, "kinetic_energy": "O 45%, Mg 41%", "motion": "stretches Mg–O"}, {"frequency_cm-1": 396, "symmetry": "B3u (∥ a)", "relative_intensity": 17, "raman_active": false, "kinetic_energy": "O 80%, Mg 16%", "motion": "turns SiO₄ groups"}, {"frequency_cm-1": 405, "symmetry": "B2u (∥ b)", "relative_intensity": 11, "raman_active": false, "kinetic_energy": "O 91%", "motion": "turns SiO₄ groups"}, {"frequency_cm-1": 418, "symmetry": "B1g", "relative_intensity": null, "raman_active": true, "kinetic_energy": "O 97%", "motion": "bends SiO₄ groups"}, {"frequency_cm-1": 426, "symmetry": "Ag", "relative_intensity": null, "raman_active": true, "kinetic_energy": "O 83%", "motion": "bends SiO₄ groups"}, {"frequency_cm-1": 435, "symmetry": "B2g", "relative_intensity": null, "raman_active": true, "kinetic_energy": "O 83%, Mg 16%", "motion": "bends SiO₄ groups"}, {"frequency_cm-1": 446, "symmetry": "B3g", "relative_intensity": null, "raman_active": true, "kinetic_energy": "O 95%", "motion": "bends SiO₄ groups"}, {"frequency_cm-1": 466, "symmetry": "Au", "relative_intensity": null, "raman_active": false, "kinetic_energy": "O 94%", "motion": "bends SiO₄ groups"}, {"frequency_cm-1": 470, "symmetry": "B2u (∥ b)", "relative_intensity": 8, "raman_active": false, "kinetic_energy": "O 94%", "motion": "bends SiO₄ groups"}, {"frequency_cm-1": 477, "symmetry": "B2u (∥ b)", "relative_intensity": 37, "raman_active": false, "kinetic_energy": "O 75%, Si 21%", "motion": "bends SiO₄ groups"}, {"frequency_cm-1": 480, "symmetry": "B1u (∥ c)", "relative_intensity": 3, "raman_active": false, "kinetic_energy": "O 93%", "motion": "bends SiO₄ groups"}, {"frequency_cm-1": 484, "symmetry": "Au", "relative_intensity": null, "raman_active": false, "kinetic_energy": "O 69%, Si 20%", "motion": "bends SiO₄ groups"}, {"frequency_cm-1": 489, "symmetry": "B3u (∥ a)", "relative_intensity": 11, "raman_active": false, "kinetic_energy": "O 92%", "motion": "bends SiO₄ groups"}, {"frequency_cm-1": 516, "symmetry": "B3u (∥ a)", "relative_intensity": 9, "raman_active": false, "kinetic_energy": "O 67%, Si 24%", "motion": "bends SiO₄ groups"}, {"frequency_cm-1": 519, "symmetry": "B1u (∥ c)", "relative_intensity": 0, "raman_active": false, "kinetic_energy": "O 88%", "motion": "bends SiO₄ groups"}, {"frequency_cm-1": 536, "symmetry": "Ag", "relative_intensity": null, "raman_active": true, "kinetic_energy": "O 84%", "motion": "bends SiO₄ groups"}, {"frequency_cm-1": 562, "symmetry": "B1u (∥ c)", "relative_intensity": 49, "raman_active": false, "kinetic_energy": "O 69%, Si 29%", "motion": "bends SiO₄ groups"}, {"frequency_cm-1": 570, "symmetry": "B3g", "relative_intensity": null, "raman_active": true, "kinetic_energy": "O 88%", "motion": "bends SiO₄ groups"}, {"frequency_cm-1": 574, "symmetry": "B2g", "relative_intensity": null, "raman_active": true, "kinetic_energy": "O 80%", "motion": "bends SiO₄ groups"}, {"frequency_cm-1": 576, "symmetry": "B1g", "relative_intensity": null, "raman_active": true, "kinetic_energy": "O 86%", "motion": "bends SiO₄ groups"}, {"frequency_cm-1": 586, "symmetry": "B3u (∥ a)", "relative_intensity": 0, "raman_active": false, "kinetic_energy": "O 67%, Si 24%", "motion": "bends SiO₄ groups"}, {"frequency_cm-1": 592, "symmetry": "Ag", "relative_intensity": null, "raman_active": true, "kinetic_energy": "O 74%, Si 25%", "motion": "bends SiO₄ groups"}, {"frequency_cm-1": 616, "symmetry": "B2g", "relative_intensity": null, "raman_active": true, "kinetic_energy": "O 70%, Si 21%", "motion": "bends SiO₄ groups"}, {"frequency_cm-1": 825, "symmetry": "Ag", "relative_intensity": null, "raman_active": true, "kinetic_energy": "O 92%", "motion": "stretches Si–O"}, {"frequency_cm-1": 831, "symmetry": "B1u (∥ c)", "relative_intensity": 3, "raman_active": false, "kinetic_energy": "O 99%", "motion": "stretches Si–O symmetrically"}, {"frequency_cm-1": 832, "symmetry": "B3u (∥ a)", "relative_intensity": 5, "raman_active": false, "kinetic_energy": "O 96%", "motion": "stretches Si–O symmetrically"}, {"frequency_cm-1": 835, "symmetry": "B2g", "relative_intensity": null, "raman_active": true, "kinetic_energy": "O 90%", "motion": "stretches Si–O"}, {"frequency_cm-1": 861, "symmetry": "Ag", "relative_intensity": null, "raman_active": true, "kinetic_energy": "O 67%, Si 33%", "motion": "stretches Si–O antisymmetrically"}, {"frequency_cm-1": 868, "symmetry": "B2g", "relative_intensity": null, "raman_active": true, "kinetic_energy": "O 66%, Si 33%", "motion": "stretches Si–O antisymmetrically"}, {"frequency_cm-1": 872, "symmetry": "B3u (∥ a)", "relative_intensity": 61, "raman_active": false, "kinetic_energy": "O 65%, Si 35%", "motion": "stretches Si–O antisymmetrically"}, {"frequency_cm-1": 880, "symmetry": "B2u (∥ b)", "relative_intensity": 100, "raman_active": false, "kinetic_energy": "O 60%, Si 40%", "motion": "stretches Si–O antisymmetrically"}, {"frequency_cm-1": 889, "symmetry": "B3g", "relative_intensity": null, "raman_active": true, "kinetic_energy": "O 57%, Si 43%", "motion": "stretches Si–O antisymmetrically"}, {"frequency_cm-1": 908, "symmetry": "Au", "relative_intensity": null, "raman_active": false, "kinetic_energy": "O 58%, Si 41%", "motion": "stretches Si–O antisymmetrically"}, {"frequency_cm-1": 921, "symmetry": "B1g", "relative_intensity": null, "raman_active": true, "kinetic_energy": "O 55%, Si 45%", "motion": "stretches Si–O antisymmetrically"}, {"frequency_cm-1": 931, "symmetry": "B1u (∥ c)", "relative_intensity": 31, "raman_active": false, "kinetic_energy": "O 58%, Si 41%", "motion": "stretches Si–O antisymmetrically"}, {"frequency_cm-1": 955, "symmetry": "Ag", "relative_intensity": null, "raman_active": true, "kinetic_energy": "O 58%, Si 42%", "motion": "stretches Si–O antisymmetrically"}, {"frequency_cm-1": 958, "symmetry": "B1u (∥ c)", "relative_intensity": 93, "raman_active": false, "kinetic_energy": "O 57%, Si 43%", "motion": "stretches Si–O antisymmetrically"}, {"frequency_cm-1": 963, "symmetry": "B3u (∥ a)", "relative_intensity": 3, "raman_active": false, "kinetic_energy": "O 55%, Si 45%", "motion": "stretches Si–O antisymmetrically"}, {"frequency_cm-1": 964, "symmetry": "B2g", "relative_intensity": null, "raman_active": true, "kinetic_energy": "O 58%, Si 42%", "motion": "stretches Si–O antisymmetrically"}]}, "ground_state": {"method": "r²SCAN+U", "program": "dft", "energy_above_hull_meV_per_atom": 0, "magnetic_order": "antiferromagnetic"}, "notes_on_the_results": {"notes": ["The second strongest line, at 958 cm⁻¹, is 93% as strong as the strongest, so a small error could make them change places.", "The Born charges, as means over directions and each element's atoms, are 2.17 for Mg, 1.93 for Ni, 2.99 for Si and −1.77 for O. A line's dipole needn't follow from the mean Born charges, since their principal values run from 1.37 to 2.38 for Ni, from 2.39 to 3.61 for Si and from −2.57 to −1.30 for O."]}, "run_times": {"this_property": ["r²SCAN+U finite-difference Γ-point phonons with their ground state (56 atoms, 16 k-points, spin-polarised): 14 min on 16 vCPUs (AMD EPYC).", "r²SCAN+U single point with Berry-phase polarisation, 51 runs (56 atoms, 36 k-points, spin-polarised): 22 s to 2.2 min each on 16 vCPUs, summing to 45 min.", "HSE06 single point (56 atoms, 8 k-points, spin-polarised): 94 s on 16 vCPUs (AMD EPYC).", "HSE06 DFPT permittivity and Born charges with their ground state (56 atoms, 8 k-points, further k-points of its own for the field's response, spin-polarised): 7.2 min on 32 vCPUs (AMD EPYC).", "Together these used 20 vCPU-hours."]}}